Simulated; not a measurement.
{"formula": "GaAlN2", "space_group": "Pmc2_1", "property": "point defect", "of": {"defect": "interstitial H"}, "method": {"name": "HSE06 supercell at one k-point, with the atoms held where r²SCAN left them after a search in PBEsol, and corrected for its size", "program": "VASP 6.6.1, with our DFT code for the band gap and the permittivities, and pydefect 0.10.1 for the correction", "known_error": "Hydrogen's levels were 0.09 eV from measured ones on average in eight semiconductors, though in wide gaps it came out deep where a shallow state is also seen."}, "notes": ["Charges from +1 to −1 were calculated, in a supercell of 64 atoms whose images lie 9.8 Å apart. There, at one mean-value k-point, away from Γ, VASP relaxed twelve defect structures with PBEsol, and then, with r²SCAN, the best at each charge that the defect held. A relaxation stops, often at its first step in the second functional, once it is predicted to gain under 4 meV more in the first or 8 meV in the second, and that gain is counted. One that runs out of steps may have up to 50 meV left. The size correction (after Kumagai and Oba) uses a static permittivity of 8.6 to 9.7 by axis.", "Only its likeliest places were calculated, so a lower one may have been missed. Only the nearest neighbours are listed, so longer bonds may be left out.", "The remaining notes are on the crystal's structure and ground state.", "The gap in r²SCAN is typically 20 to 30% too narrow, by our tests."], "caution": "Some of these results are doubtful; see the notes after them.", "structure": {"cell": {"a": 3.145, "b": 5.438, "c": 5.093}, "sites": [["Ga", "2a", 0, 0.1683, 0], ["Al", "2b", 0.5, 0.3342, 0.4995], ["N", "2a", 0, 0.1734, 0.385], ["N", "2b", 0.5, 0.3404, 0.8712]], "relaxed_in": "r²SCAN", "starting_structure": "an ordered model of a disordered alloy, made by putting other elements into a structure from the Materials Project or the Crystallography Open Database and relaxing it with the learned potential PET-OMat"}, "values": {"host_band_gap_eV": 4.38, "stable_charges": [1, -1], "transition_levels": [{"charges": "+1/-1", "above_valence_band_eV": 3.08, "below_conduction_band_eV": 1.29}]}, "ground_state": {"method": "r²SCAN", "program": "our DFT code", "energy_above_hull_meV_per_atom": 3, "magnetic_order": "none"}, "notes_on_the_results": {"notes": ["VASP then ran HSE06 on four of the defect's structures and on the perfect cell, with the atoms held. Those are the states that were stable in r²SCAN or might become so, and the hybrid hasn't tested any other charge. The valence-band top is the perfect cell's highest level, moved by r²SCAN's step from its k-point to the true top, and the gap of 4.4 eV is HSE06's by our DFT code.", "As the Fermi level rises through the gap, the defect's charge goes from +1 to −1. (+1/−1) lies 3.08 eV above the valence-band top and 1.29 eV below the conduction-band bottom. It takes more than one electron at once (negative U), and there the charge 0 lies 0.77 eV higher.", "Counting from the valence-band top, the study from r²SCAN's energies, in the same gap, has (+1/−1) at 3.05 eV.", "At a charge of +1, it has 1 N at 1.04 Å. At a charge of −1, it has 1 Al at 1.75 Å and 2 Ga at 1.81 Å.", "HSE06 often makes so wide a gap too narrow, by a few tenths of an eV or, in the widest, by over 2 eV, so levels may lie further from one edge or both than is given, and one just inside the true gap may be missed."]}, "run_times": {"this_property": ["Our DFT code, r²SCAN single point (8 atoms, 108 k-points): 5 s on 4 vCPUs (AMD EPYC).", "Our DFT code, HSE06 single point (8 atoms, 72 k-points): 9 s on 16 vCPUs (AMD EPYC).", "Our DFT code, r²SCAN single point with band energies (8 atoms, 250 k-points, bands at 4 k-points): 7 s on 4 vCPUs (AMD EPYC).", "Our DFT code, r²SCAN DFPT Γ-point phonons, permittivity and Born charges with their ground state (8 atoms, 108 k-points, further k-points of its own for the field's response): 10 s on 16 vCPUs (AMD EPYC).", "pydefect, finite-size charge corrections, 20 runs: 2 to 4 s each on 4 vCPUs (AMD EPYC), summing to 56 s.", "Its runs, timed or not, include those on the perfect crystal, and the semilocal search for the defect's structures."]}}